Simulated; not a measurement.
{"fragment": "Al(N(CH3)2)Cl", "formula": "AlC2H6NCl", "face": "θ-CuAl₂(101)", "about": "Part of a network of reactions for the thermal atomic layer deposition of CuAl2 on itself. The slab was cut from the crystal at rev-vdW-DF2's lattice (a = 6.044, c = 4.870 Å), and is 6.3 Å thick, with its lowest 42% of atoms held and Al and Cu outermost. In rev-vdW-DF2 its surface energy is 20% above that of the lowest face that was tried, (001), at chemical potentials midway between those of the film's equilibria with its two neighbouring solids. In rev-vdW-DF2's tests of this slab with Cl, CO and an adatom, a finer k-mesh than the energies' moved an energy of adsorption by up to 0.03 eV (2.5%), a wider cell (where the site was the same) by 0.01 eV (1.1%), and more held layers by 0.11 eV (10.4%), where the percentages are of those energies' mean size. By rev-vdW-DF2's static energies this ending would take up more Al even at the film's Al-poor limit, so a lone fragment here binds to a face that would probably be partly covered. The film is taken to be this form of the crystal, though it may grow in another, or be amorphous.", "method": "Plane-wave PAW DFT. rev-vdW-DF2 made the structures and vibrations, from starts that learned potentials proposed, and r²SCAN+rVV10, optB88-vdW and RPBE are single points on those structures. optB88-vdW is close kin to rev-vdW-DF2, so their agreement shows little, and RPBE has no dispersion, so it binds large fragments too weakly. A star marks what is adsorbed. Each fragment is alone in its cell on a clean face, where a film that grows is crowded and rough. Energies are electronic, with no zero-point energy unless they say so. The slab is Al48Cu24, with its lowest 30 atoms held, in a cell of 1.41 nm² by 22.5 Å, with a dipole correction. Its k-mesh is 2×2 shifted for structures and 3×3 shifted for energies, which are extrapolated from a Gaussian smearing of 0.2 eV. Each energy had a search for lower electronic states. rev-vdW-DF2's also tested for a magnet, and the other methods have spin only where it found one. Free molecules and solids were relaxed in rev-vdW-DF2 too, in cells and meshes of their own, and each method has one cutoff for them and the slab. Atoms count as bonded within 1.22 times the sum of their covalent radii plus 0.1 Å, and hollows of different stacking aren't told apart. Wavenumbers are with the slab held still, so by the reduced mass the stretch of a bond to one of its atoms is too low, by up to about half where that atom is much the lighter.", "search": "The learned potential PET-MAD relaxed 112 starts, which were made by docking it at random sites. It then tried 96 changes to the lowest. Another learned potential relaxed 144 more starts. DFT relaxed 5 of the proposed structures.", "known_errors": ["Against 9 binding energies of H, O and small molecules on Ru, Rh and Ir, derived from measurements, the mean absolute error was 0.33 eV (29% of the mean size) in rev-vdW-DF2, 0.49 (43%) in r²SCAN+rVV10, 0.33 (29%) in optB88-vdW and 0.29 (25%) in RPBE. In rev-vdW-DF2, all of them were too strong. RPBE's error is mostly that of NH₃ and two alkanes, which it binds too weakly or not at all. In rev-vdW-DF2, 7 differences between them of over 0.2 eV (0.61 on average) were 25% off, and 100% had the right sign. So rev-vdW-DF2 missed our pass mark (0.2 eV and 25%, with differences under 50% off and 85% right in sign). Trends between faces are barely tested. No measured case had a halogen, a precursor or a large ligand, or was on Mo or a compound.", "In all 26 whole reactions that were checked against tabulated enthalpies (of metal halides, carbonyls and RuO₄), all four methods put the way from the gaseous precursor to the film too far uphill, by a mean 1.6 to 1.9 eV a molecule (47% to 57% of the mean size). Their spread doesn't show this error, and how it's shared among the steps is unknown.", "A random 75 early fragments were searched again, about three times as hard and from another seed. In rev-vdW-DF2 that found a state over 0.1 eV lower (3% of a mean formation energy) in 6 of them, by at most 0.8 eV. The larger ones among them had had about 50 to 65 starts on PET-MAD, where later ones have 112."], "first_starts_that_became_something_else_on_PET-MAD": {"Al(N(CH3)2)* + Cl*": 8}, "formation_energy_eV": {"reaction": "Al(solid) + 2 CH4(g) + NH3(g) + HCl(g) → Al(N(CH3)2)Cl* + 3 H2(g)", "rev-vdW-DF2": -0.96, "r²SCAN+rVV10": -0.96, "optB88-vdW": -1.19, "RPBE": 0.39, "range": "1.58 eV, 181% of their mean size (0.23 eV without RPBE)", "signs": "differ, but only by RPBE's"}, "in_rev-vdW-DF2": {"bonded": "Al to 1 Al and 1 Cu; N to 1 Al", "bonds_to_the_slab_Å": {"Al1–Cu(s)": [2.37], "Al1–Al(s)": [2.77], "N6–Al(s)": [2.02]}, "own_bonds_Å": {"Al1–N6": 1.97, "C2–N6": 1.5, "N6–C7": 1.49, "Al1–Cl11": 2.15}, "bader_charge_e": -0.05, "bader_charges_e": {"Al1": 1.66, "C2": 0.26, "N6": -1.51, "C7": 0.26, "Cl11": -0.82}, "work_function_eV": {"clean": 4.6, "with_it": 4.43}, "d_band_centre_of_the_bonded_atoms_when_clean_eV": -3.3, "largest_move_of_a_slab_atom_Å": 0.63, "poses_and_their_eV_above_it_on_the_structures_mesh": [["Al to 1 Al and 1 Cu; N to 1 Al", 0.0], ["Al to 2 Al and 1 Cu; N to 1 Al", 0.04], ["Al to 3 Al and 1 Cu; N to 1 Al", 0.16], ["Al to 2 Al and 1 Cu; N to 1 Al", 0.2], ["Al to 3 Al and 1 Cu; N to 1 Al", 0.3]], "structure_Å": "Al1 0.00 0.00 1.57; C2 -2.59 0.18 2.65; H3 -2.62 1.16 2.16; H4 -3.62 -0.18 2.76; H5 -2.13 0.29 3.64; N6 -1.79 -0.79 1.83; C7 -1.73 -2.07 2.59; H8 -1.27 -1.91 3.58; H9 -2.75 -2.47 2.73; H10 -1.14 -2.82 2.04; Cl11 0.86 -0.01 3.54; Cu(s) 1.40 0.17 -0.33; Al(s) -0.03 2.27 -0.02; Al(s) -2.63 -1.09 0.03"}, "run_times": ["a search for a fragment's poses with the learned potential PET-MAD (83 atoms): 517 s on 16 vCPUs (AMD EPYC).", "relaxations with a learned potential, and not DFT (83 atoms): 23 s on one shared H100.", "rev-vdW-DF2 relaxation of a slab, 6 runs (72 to 83 atoms): 53 to 315 s each on 16 vCPUs (AMD EPYC, Intel Xeon).", "rev-vdW-DF2 single point on a slab, with a search for lower electronic states, 4 runs (72 to 83 atoms): 18 to 493 s each on 16 vCPUs (AMD EPYC, Intel Xeon).", "r²SCAN+rVV10 single point on a slab, with a search for lower electronic states, 2 runs (72 to 83 atoms): 152 to 525 s each on 16 vCPUs (Intel Xeon).", "optB88-vdW single point on a slab, with a search for lower electronic states, 2 runs (72 to 83 atoms): 28 to 106 s each on 16 vCPUs (AMD EPYC, Intel Xeon).", "RPBE single point on a slab, with a search for lower electronic states, 2 runs (72 to 83 atoms): 21 to 39 s each on 16 vCPUs (AMD EPYC).", "rev-vdW-DF2 force constants of an adsorbate by finite differences in the DFT code, 2 runs (83 atoms): 730 to 768 s each on 16 vCPUs (Intel Xeon)."]}